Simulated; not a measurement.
{"formula": "BiAuOS", "space_group": "P2_1", "property": "effective masses", "method": {"name": "r²SCAN without spin–orbit coupling or phonons, as the bare bands' conductivity masses, averaged over each edge's carriers at 300 K", "program": "The DFT code and BoltzTraP2 26.3.1", "known_error": "Without spin–orbit coupling, masses in compounds of Tl, Pb, Bi, Po or At can be far off, and in our tests on two lead chalcogenides were about four times the measured ones or more."}, "notes": ["A carrier's mass is the harmonic mean over directions.", "The distance to the next band is the least at one k-point, among the states within 0.1 eV of the edge.", "Spin–orbit coupling on its heavy atoms can change the masses markedly.", "Coordinates of k are in the reciprocal axes of the conventional cell.", "The remaining notes are on the crystal's structure and ground state.", "Without spin–orbit coupling, the gap in r²SCAN of a compound of Pb, Bi or Po can be far wider than the real one, as it is in PbTe and Bi₂Te₃.", "With spin–orbit coupling a gap in r²SCAN is usually too narrow, so it needn't be nearer the real one than the gap without."], "values": {"electron_mass_mₑ": 0.62, "electron_masses_by_direction_mₑ": {"along b": 0.35, "along a": 0.55, "normal to the ab plane": 6.5}, "electron_density_of_states_mass_mₑ": 1.2, "effective_density_of_conduction_states_at_300_K_per_cm3": 3.1e+19, "conduction_bottom_at": "zone-boundary point k = (0, 0, 0.5)", "distance_to_the_next_conduction_band_eV": 0.11, "hole_mass_mₑ": 0.9, "hole_masses_by_direction_mₑ": {"at 16° from [10−1]": 0.59, "along b": 0.82, "at 18° from [101]": 2.5}, "hole_density_of_states_mass_mₑ": 1.0, "effective_density_of_valence_states_at_300_K_per_cm3": 2.6e+19, "valence_top_at": "zone-boundary point k = (0, 0, 0.5)", "distance_to_the_next_valence_band_eV": 0.55}, "structure": {"cell": {"a": 5.721, "b": 5.684, "c": 10.705, "beta": 98.58}, "sites": [["Bi", "2a", -0.0035, 0, 0.1239], ["Bi", "2a", 0.4664, 0.9982, 0.8902], ["Au", "2a", 0.144, 0.4377, 0.487], ["Au", "2a", 0.4064, 0.188, 0.3117], ["O", "2a", 0.2549, 0.2487, 0.9977], ["O", "2a", 0.2603, 0.7321, 0.9916], ["S", "2a", 0.0808, 0.4593, 0.2682], ["S", "2a", 0.3071, 0.4095, 0.6967]], "relaxed_in": "r²SCAN", "starting_structure": "a calculated one from the Open Quantum Materials Database"}, "ground_state": {"method": "r²SCAN", "program": "dft", "energy_above_hull_meV_per_atom": 83, "magnetic_order": "none"}, "run_times": {"this_property": ["r²SCAN single point with band energies, 6 runs (16 atoms, 36 k-points): from 12 s (bands at 53 k-points) to 45 s (bands at 320 k-points) on 16 vCPUs (AMD EPYC), summing to 2.8 min.", "r²SCAN single point with band energies (16 atoms, 36 k-points, bands at 1 k-point): 14 s on 4 vCPUs (AMD EPYC).", "BoltzTraP2, band interpolation and Boltzmann transport (16 atoms, 7 bands, 623 irreducible k-points): 31 s on 4 vCPUs (AMD EPYC).", "Together these used 48 vCPU-minutes."]}}